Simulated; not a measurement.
{"material": "amorphous Hf₀.₆Si₀.₄O₂ on InP", "family": "amorphous insulators on silicon, germanium and other cubic channels", "design": {"channel": "InP", "host": "Hf", "guest": "Si", "share": 0.4, "nitrogen": 0}, "what": "one cell of amorphous Hf₀.₆Si₀.₄O₂", "formula": "Hf21O70Si14", "method": "Quenched from the melt with the learned potential PET-MAD, which also gave the vibrations, and relaxed with its cell in r²SCAN (our DFT code). The gap with vibrations is from one snapshot, so its difference from the gap at rest is noisy. A gap is at Γ. It passes over one filled level for every 20 anions, and up to as many empty ones that are spread over fewer than ten atoms. The optical permittivity is from r²SCAN in VASP.", "check_against_measurements": {"summary": "This method failed its check, against internal photoemission from one group on 12 channels and photoemission from seven groups on silicon. Between channels, a change in the insulator's conduction edge over the channel's valence edge was 0.68 eV off (root mean square), where 0.5 was allowed and predicting no change gives 0.70. A change of insulator was 0.69 eV off for electrons, against 0.64, and 0.87 for holes, against 0.92. Without silica, both were about twice as far off as predicting no change. Against internal photoemission, the conduction edges of insulators other than silica lay 0.5 eV too low on silicon, on average, and 0.5 eV too high on germanium. Barriers for holes were 0.7 eV too high on average, and Al₂O₃'s and HfO₂'s on silicon 0.9 to 2.3 eV too high. Nine of the alloy channels weren't compared, SiGe among them. The channel's gap, which the barrier for electrons subtracts, is unchecked, as are the density, the permittivity and the bonds.", "properties": {}}, "caveats": ["By our own rule, a cell is partly crystallised if its cations' strongest Bragg peak is over half a perfect crystal's. Glassy ones have 0.15 to 0.4 of it, and some lie between.", "The hybrid's gaps of these glasses can miss those of real films by about 2 eV either way. Silica's is 9.9 eV against a measured 8.9 (Afanas'ev and Stesmans, 2000)."], "quench_ps": 14.1, "partly_crystallised": false, "density_g_cm3": 5.302, "optical_permittivity_zz": 2.909, "gap_ev": {"r2scan": 4.88, "hse06": 5.983, "dielectric_dependent_pbe0": 7.649, "dielectric_dependent_pbe0_with_vibrations": 7.41}, "cations": {"Hf": {"anions_around": 5.667, "median_bond_angstrom": 2.054}, "Si": {"anions_around": 4.0, "median_bond_angstrom": 1.629}}, "largest_force_left_ev_angstrom": 0.055, "structure_from_learned_potential": {"lattice_angstrom": [[11.782, 0.0, 0.0], [0.0, 11.782, 0.0], [0.0, 0.0, 11.782]], "sites_fractional": [["Hf", 0.0892, 0.1335, 0.9145], ["O", 0.7428, 0.5607, 0.6824], ["O", 0.3734, 0.1646, 0.093], ["Hf", 0.0657, 0.2871, 0.6131], ["O", 0.4061, 0.0445, 0.618], ["O", 0.551, 0.8698, 0.0095], ["O", 0.3818, 0.7018, 0.4472], ["O", 0.2784, 0.1491, 0.8862], ["O", 0.809, 0.0275, 0.7253], ["O", 0.7336, 0.9185, 0.5687], ["O", 0.473, 0.2536, 0.9041], ["O", 0.3583, 0.2613, 0.6876], ["O", 0.3106, 0.8791, 0.8755], ["O", 0.1673, 0.2934, 0.4679], ["Si", 0.0267, 0.4011, 0.8213], ["Hf", 0.0958, 0.1305, 0.3852], ["Si", 0.3578, 0.2284, 0.9709], ["O", 0.2967, 0.4748, 0.4187], ["Hf", 0.8414, 0.2647, 0.4587], ["Si", 0.7367, 0.1697, 0.0383], ["O", 0.1975, 0.9471, 0.7014], ["Hf", 0.1384, 0.3394, 0.0961], ["Hf", 0.3818, 0.8552, 0.0207], ["O", 0.743, 0.1265, 0.4127], ["O", 0.7851, 0.3288, 0.2587], ["O", 0.5554, 0.2303, 0.5571], ["O", 0.7884, 0.2148, 0.6098], ["Si", 0.5124, 0.3048, 0.4535], ["O", 0.6444, 0.2017, 0.1454], ["O", 0.0816, 0.5589, 0.3563], ["O", 0.7543, 0.8235, 0.0343], ["O", 0.6552, 0.9514, 0.2001], ["Hf", 0.2802, 0.1139, 0.7056], ["Hf", 0.6637, 0.6948, 0.9717], ["O", 0.314, 0.9095, 0.4102], ["Si", 0.6083, 0.564, 0.7245], ["O", 0.3166, 0.9556, 0.1371], ["O", 0.4464, 0.0741, 0.279], ["O", 0.2222, 0.3567, 0.2595], ["Si", 0.2673, 0.3421, 0.3888], ["Hf", 0.8696, 0.6364, 0.7675], ["O", 0.9579, 0.2147, 0.3109], ["Hf", 0.155, 0.5997, 0.7483], ["Hf", 0.6168, 0.0711, 0.3081], ["Si", 0.5416, 0.5496, 0.2066], ["Si", 0.9009, 0.2718, 0.199], ["O", 0.9285, 0.1319, 0.8906], ["Hf", 0.3761, 0.0548, 0.4545], ["O", 0.1299, 0.7587, 0.8006], ["O", 0.9624, 0.9033, 0.6112], ["Si", 0.6509, 0.3151, 0.2261], ["Si", 0.6692, 0.9241, 0.0658], ["Hf", 0.3987, 0.5664, 0.5338], ["Hf", 0.5162, 0.274, 0.7411], ["O", 0.9581, 0.3952, 0.5156], ["O", 0.5789, 0.2653, 0.3346], ["O", 0.208, 0.0835, 0.5275], ["O", 0.5957, 0.5848, 0.328], ["O", 0.242, 0.7253, 0.285], ["O", 0.3801, 0.2626, 0.4201], ["O", 0.5538, 0.0231, 0.4554], ["O", 0.5788, 0.6472, 0.8285], ["O", 0.2838, 0.5861, 0.6445], ["O", 0.9984, 0.5341, 0.844], ["O", 0.9329, 0.3237, 0.7523], ["O", 0.0027, 0.6199, 0.6403], ["O", 0.4034, 0.5358, 0.1987], ["O", 0.5925, 0.4226, 0.1738], ["Si", 0.1818, 0.883, 0.8244], ["O", 0.8272, 0.795, 0.7442], ["O", 0.3027, 0.3519, 0.0105], ["O", 0.7296, 0.3951, 0.4654], ["O", 0.0773, 0.3334, 0.9284], ["O", 0.1685, 0.7712, 0.4967], ["O", 0.7947, 0.6161, 0.9153], ["O", 0.9809, 0.3681, 0.1499], ["O", 0.5883, 0.6244, 0.1018], ["O", 0.3599, 0.6964, 0.0368], ["O", 0.5566, 0.6099, 0.6008], ["O", 0.6315, 0.1492, 0.742], ["O", 0.1842, 0.5232, 0.1109], ["O", 0.2507, 0.5517, 0.8757], ["O", 0.2417, 0.1163, 0.2894], ["Hf", 0.9759, 0.5598, 0.4842], ["Hf", 0.1109, 0.9213, 0.5472], ["O", 0.9854, 0.1713, 0.5198], ["O", 0.1168, 0.1761, 0.7331], ["O", 0.1216, 0.4184, 0.7171], ["O", 0.1094, 0.9666, 0.9044], ["Hf", 0.2257, 0.5599, 0.2738], ["O", 0.8548, 0.1776, 0.111], ["Hf", 0.6765, 0.5479, 0.4726], ["Hf", 0.8115, 0.1879, 0.7879], ["Si", 0.3358, 0.0786, 0.1936], ["Hf", 0.3229, 0.5352, 0.0183], ["O", 0.5623, 0.4361, 0.7414], ["O", 0.5086, 0.4372, 0.479], ["O", 0.8262, 0.6165, 0.4479], ["O", 0.7335, 0.251, 0.9308], ["Hf", 0.6747, 0.0802, 0.5833], ["O", 0.0578, 0.9753, 0.396], ["O", 0.1261, 0.1765, 0.0766], ["Si", 0.8345, 0.9067, 0.6624], ["Si", 0.2745, 0.7788, 0.407], ["O", 0.702, 0.0424, 0.0038]]}, "structure_after_r2scan": {"lattice_angstrom": [[11.876, 0.072, -0.035], [0.072, 11.911, -0.296], [-0.035, -0.296, 11.658]], "sites_fractional": [["Hf", 0.1012, 0.1408, 0.911], ["O", 0.7341, 0.5643, 0.6758], ["O", 0.3759, 0.1739, 0.0933], ["Hf", 0.0683, 0.2888, 0.6149], ["O", 0.4117, 0.046, 0.6078], ["O", 0.5569, 0.8605, 0.0054], ["O", 0.3491, 0.6779, 0.4202], ["O", 0.2888, 0.1526, 0.8826], ["O", 0.8336, 0.0213, 0.768], ["O", 0.7304, 0.9349, 0.5947], ["O", 0.4784, 0.2615, 0.9088], ["O", 0.3648, 0.2617, 0.6921], ["O", 0.3127, 0.8725, 0.8666], ["O", 0.1677, 0.2892, 0.4673], ["Si", 0.028, 0.4101, 0.8231], ["Hf", 0.0956, 0.1297, 0.379], ["Si", 0.3626, 0.2362, 0.9721], ["O", 0.296, 0.4662, 0.4261], ["Hf", 0.8408, 0.2556, 0.4654], ["Si", 0.7371, 0.1581, 0.0396], ["O", 0.1998, 0.9542, 0.6984], ["Hf", 0.1354, 0.3497, 0.0996], ["Hf", 0.3878, 0.8505, 0.0105], ["O", 0.7391, 0.126, 0.4081], ["O", 0.7801, 0.3278, 0.2565], ["O", 0.5538, 0.2352, 0.5573], ["O", 0.793, 0.1978, 0.6135], ["Si", 0.5077, 0.3046, 0.4539], ["O", 0.6428, 0.1933, 0.1453], ["O", 0.0902, 0.5559, 0.3694], ["O", 0.7585, 0.8125, 0.0355], ["O", 0.6583, 0.9475, 0.1972], ["Hf", 0.2876, 0.1163, 0.6996], ["Hf", 0.6621, 0.6856, 0.9793], ["O", 0.3329, 0.8986, 0.3917], ["Si", 0.6019, 0.569, 0.7251], ["O", 0.3214, 0.9623, 0.1189], ["O", 0.4466, 0.0751, 0.2703], ["O", 0.2216, 0.3517, 0.2591], ["Si", 0.2653, 0.3375, 0.3884], ["Hf", 0.8649, 0.6357, 0.7656], ["O", 0.9541, 0.2134, 0.3133], ["Hf", 0.1529, 0.6048, 0.7494], ["Hf", 0.6157, 0.0729, 0.2998], ["Si", 0.5407, 0.5434, 0.2105], ["Si", 0.8971, 0.268, 0.2011], ["O", 0.9433, 0.1612, 0.9005], ["Hf", 0.375, 0.0493, 0.4415], ["O", 0.1284, 0.7671, 0.7909], ["O", 0.9551, 0.9055, 0.6122], ["Si", 0.6471, 0.3111, 0.2258], ["Si", 0.6745, 0.9158, 0.062], ["Hf", 0.3941, 0.5689, 0.5312], ["Hf", 0.5203, 0.2796, 0.7454], ["O", 0.9569, 0.3882, 0.5158], ["O", 0.5765, 0.2654, 0.3344], ["O", 0.212, 0.0813, 0.5204], ["O", 0.5912, 0.5751, 0.337], ["O", 0.2149, 0.7322, 0.2728], ["O", 0.3787, 0.2597, 0.4184], ["O", 0.5526, 0.0236, 0.4443], ["O", 0.5738, 0.6538, 0.8324], ["O", 0.2839, 0.5911, 0.6469], ["O", 0.9963, 0.5427, 0.8443], ["O", 0.9376, 0.3283, 0.7517], ["O", 0.9982, 0.6151, 0.6391], ["O", 0.4029, 0.5382, 0.201], ["O", 0.5852, 0.414, 0.1736], ["Si", 0.1844, 0.8882, 0.8181], ["O", 0.8279, 0.793, 0.7455], ["O", 0.3039, 0.3586, 0.0104], ["O", 0.7287, 0.3849, 0.4753], ["O", 0.0826, 0.3499, 0.9303], ["O", 0.1703, 0.7934, 0.4946], ["O", 0.7869, 0.606, 0.9087], ["O", 0.9769, 0.361, 0.1547], ["O", 0.5925, 0.615, 0.1095], ["O", 0.3666, 0.697, 0.0396], ["O", 0.5471, 0.614, 0.6036], ["O", 0.6319, 0.1506, 0.7394], ["O", 0.1855, 0.5266, 0.123], ["O", 0.2388, 0.5617, 0.8835], ["O", 0.2436, 0.1117, 0.2853], ["Hf", 0.9718, 0.5489, 0.4829], ["Hf", 0.0999, 0.9351, 0.5482], ["O", 0.9908, 0.1674, 0.521], ["O", 0.1255, 0.1807, 0.7301], ["O", 0.1226, 0.4235, 0.718], ["O", 0.1147, 0.9748, 0.9019], ["Hf", 0.2337, 0.5677, 0.2879], ["O", 0.8533, 0.1679, 0.1146], ["Hf", 0.6766, 0.5377, 0.4811], ["Hf", 0.8201, 0.1846, 0.7928], ["Si", 0.3372, 0.0835, 0.1839], ["Hf", 0.3169, 0.5387, 0.0237], ["O", 0.5621, 0.4418, 0.7433], ["O", 0.5056, 0.4358, 0.4844], ["O", 0.822, 0.6013, 0.4451], ["O", 0.7312, 0.2385, 0.9354], ["Hf", 0.6605, 0.0847, 0.577], ["O", 0.0579, 0.9776, 0.3899], ["O", 0.1383, 0.1874, 0.0737], ["Si", 0.836, 0.912, 0.6811], ["Si", 0.2631, 0.7845, 0.3931], ["O", 0.7068, 0.0304, 0.0016]]}, "run_times": ["r²SCAN and HSE06 on the channel's crystal in our DFT code (8 atoms): 28 s on 16 vCPUs (AMD EPYC).", "melt, quench and vibrations of the glass with PET-MAD, 6 runs (105 atoms): 1,187 to 1,259 s each on 4 vCPUs (Intel Xeon).", "r²SCAN relaxation of the glass in our DFT code, 6 runs (105 atoms): 178 to 429 s each on 16 vCPUs (AMD EPYC, Intel Xeon).", "levels of the glass in our DFT code, once with HSE06 and twice with dielectric-dependent PBE0, 6 runs (105 atoms): 356 to 573 s each on 16 vCPUs (AMD EPYC, Intel Xeon).", "melt and quench of the insulator on the channel with PET-MAD, 10 runs (250 atoms): 572 to 1,605 s each on 16 vCPUs (AMD EPYC, Intel Xeon).", "r²SCAN relaxation of the stack in our DFT code, 10 runs (250 atoms): 247 to 760 s each on 16 vCPUs (AMD EPYC, Intel Xeon)."]}